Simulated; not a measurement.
{"formula": "C3H6BiI2NS2", "space_group": "C2/c", "property": "effective masses", "method": {"name": "r²SCAN+rVV10 without spin–orbit coupling or phonons, as the bare bands' conductivity masses, averaged over each edge's carriers at 300 K", "program": "The DFT code and BoltzTraP2 26.3.1"}, "notes": ["A carrier's mass is the harmonic mean over directions.", "The distance to the next band is the least at one k-point, among the states within 0.1 eV of the edge.", "Spin–orbit coupling on its heavy atoms can change the masses markedly.", "Coordinates of k are in the reciprocal axes of the conventional cell.", "The remaining notes are on the crystal's structure and ground state.", "Without spin–orbit coupling, the gap in r²SCAN+rVV10 of a compound of Pb, Bi or Po can be far wider than the real one, as it is in PbTe and Bi₂Te₃.", "With spin–orbit coupling a gap in r²SCAN+rVV10 is usually too narrow, so it needn't be nearer the real one than the gap without."], "caution": "Some of these results are doubtful; see the notes after them.", "values": {"electron_mass_mₑ": 2.2, "electron_masses_by_direction_mₑ": {"at 17° from c": 0.97, "at 17° from the normal to the bc plane": 5.3, "along b": 5.8}, "electron_density_of_states_mass_mₑ": 5.4, "effective_density_of_conduction_states_at_300_K_per_cm3": 3.1e+20, "conduction_bottom_at": "near k = (0, 0.33, 0.2)", "distance_to_the_next_conduction_band_eV": 0.11, "hole_mass_mₑ": 4.7, "hole_masses_by_direction_mₑ": {"at 7° from c": 3.1, "at 7° from the normal to the bc plane": 4.3, "along b": 12}, "hole_density_of_states_mass_mₑ": 6.1, "effective_density_of_valence_states_at_300_K_per_cm3": 3.8e+20, "valence_top_at": "near k = (0.79, 0, −0.32)", "distance_to_the_next_valence_band_eV": 0.0}, "structure": {"cell": {"a": 23.855, "b": 11.144, "c": 8.033, "beta": 92.84}, "sites": [["N", "8f", 0.1586, 0.0087, 0.2661], ["H", "8f", 0.096, 0.1241, 0.7773], ["H", "8f", 0.1086, 0.0716, 0.5738], ["H", "8f", 0.1581, 0.1673, 0.6802], ["H", "8f", 0.224, 0.0583, 0.4372], ["H", "8f", 0.1995, 0.0927, 0.9527], ["H", "8f", 0.2421, -0.0507, 0.288], ["Bi", "8f", 0.0904, 0.375, 0.187], ["C", "8f", 0.1283, 0.0945, 0.6946], ["C", "8f", 0.1399, 0.1195, 0.2406], ["C", "8f", 0.2091, 0.02, 0.8675], ["S", "8f", 0.0769, 0.1418, 0.1297], ["S", "8f", 0.1764, 0.2438, 0.3164], ["I", "8f", 0.0331, 0.3357, 0.5218], ["I", "8f", 0.1623, 0.4111, 0.8813]], "relaxed_in": "r²SCAN+rVV10", "starting_structure": "a measured one from the Crystallography Open Database"}, "ground_state": {"method": "r²SCAN+rVV10", "program": "dft", "energy_above_hull_meV_per_atom": 146, "magnetic_order": "none"}, "notes_on_the_results": {"notes": ["The remaining notes are on the crystal's structure and ground state.", "The ground state's band edges weren't searched for again with spin–orbit coupling, so its gap with that may be too wide."], "on_the_method": {"known_error": "We have no test on bands as narrow as its holes', whose masses depend strongly on the functional, and whose real carriers often hop as small polarons."}}, "run_times": {"this_property": ["r²SCAN+rVV10 single point with band energies, 7 runs (60 atoms, 9 k-points): from 10 s (bands at 2 k-points) to 2.4 min (bands at 320 k-points) on 16 vCPUs (AMD EPYC), summing to 9.1 min.", "BoltzTraP2, band interpolation and Boltzmann transport (60 atoms, 18 bands, 499 irreducible k-points): 17 s on 4 vCPUs (AMD EPYC).", "Together these used 2.4 vCPU-hours."]}}